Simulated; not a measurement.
{"formula": "Ag3AsS4", "space_group": "Pmn2_1", "property": "point defect", "of": {"defect": "interstitial Ag"}, "method": {"name": "r²SCAN supercell at one k-point, searched from several starting structures in PBEsol, corrected for its size, and set against HSE06's band edges", "program": "VASP 6.6.1, with our DFT code for the band edges and the permittivity, and pydefect 0.10.1 for the correction", "known_error": "This sort of defect wasn't checked systematically, but donors' levels deeper than 0.1 eV were 0.4 eV from measured ones on average, and anion vacancies' 0.6 eV; formation energies were 0.5 eV off for Schottky and Frenkel pairs, nearly all in halides, and a like calculation of neutral oxygen vacancies was 0.8 eV off."}, "notes": ["Charges from +3 to −1 were calculated, in a supercell of 48 atoms whose images lie 9.6 Å apart. There, at one mean-value k-point, away from Γ, VASP relaxed nine defect structures with PBEsol, and then, with r²SCAN, the best at each charge that the defect held. A relaxation stops, often at its first step in the second functional, once it is predicted to gain under 4 meV more in the first or 8 meV in the second, and that gain is counted. One that runs out of steps may have up to 50 meV left. The size correction (after Kumagai and Oba) uses a static permittivity of 9.7 to 10.3 by axis.", "Where Ag has a partly filled d or f shell, its levels are less sure, since r²SCAN misplaces such a shell.", "Each charge's spin was chosen in PBEsol, at a k-point that splits degenerate levels, so a higher one may be the true one. Only its likeliest places were calculated, so a lower one may have been missed. Only the nearest neighbours are listed, so longer bonds may be left out.", "The remaining notes are on the crystal's structure and ground state.", "r²SCAN puts Cu's and Ag's filled d levels too high, so such a compound's gap is typically 0.6 to 1.1 eV too narrow, and can close."], "structure": {"cell": {"a": 7.817, "b": 6.987, "c": 6.615}, "sites": [["Ag", "2a", 0, 0.1495, 0], ["Ag", "4b", 0.2327, 0.3096, 0.46], ["As", "2a", 0, 0.8143, 0.4792], ["S", "2a", 0, 0.1029, 0.6101], ["S", "2a", 0, 0.8132, 0.1485], ["S", "4b", 0.2294, 0.6592, 0.5839]], "relaxed_in": "r²SCAN", "starting_structure": "a measured one from the Crystallography Open Database"}, "values": {"host_band_gap_eV": 1.56, "stable_charges": [1, -1], "further_charges_may_be_stable": true, "transition_levels": [{"charges": "+1/-1", "above_valence_band_eV": 1.21, "below_conduction_band_eV": 0.35}], "formation_energy_with_fermi_level_at_valence_band_top_eV": {"+1": -0.18, "0": 1.11, "-1": 2.25}, "formation_energy_with_fermi_level_in_mid_gap_eV": 0.6, "growth_for_these_energies": {"favours_the_defect": "most", "chemical_potentials_from_elements_at_0_K_eV": {"Ag": -0.21}, "in_equilibrium_with": ["solid Ag₃AsS₃ from the Materials Project", "solid Ag₇AsS₆ from the Materials Project"]}, "opposite_growth": {"chemical_potentials_from_elements_at_0_K_eV": {"Ag": -0.25}, "in_equilibrium_with": ["elemental S", "solid AgAsS₂ from the Materials Project"], "adds_to_formation_energy_eV": 0.04}, "capture_of_a_carrier": {"charge_before": -1, "captures": "hole", "zero_phonon_line_eV": 1.13, "relaxation_energy_eV": 0.31, "mean_phonon_energy_meV": 19, "huang_rhys_factor": 15.9, "classical_barrier_to_nonradiative_capture_eV": 0.54, "emission_peak_if_radiative_eV": 0.82, "emission_width_at_300_K_eV": 0.3}}, "ground_state": {"method": "r²SCAN", "program": "our DFT code", "energy_above_hull_meV_per_atom": 0, "magnetic_order": "none"}, "notes_on_the_results": {"notes": ["Aligned by the mean electrostatic potential, HSE06's valence-band top lies 0.47 eV below r²SCAN's, and its conduction-band bottom 0.25 eV above r²SCAN's, whose gap is 0.84 eV with the supercell's settings. Unless it is said below, a deep level stays put while those edges move, so its depth changes by that edge's shift.", "The level (+1/−1) takes more than one electron at once, but there the charge 0 lies 0.08 eV higher, so near that a negative U isn't shown.", "At a charge of +1, it has 6 S at 2.69 to 3.16 Å and 3 Ag at 2.79 to 2.98 Å. At a charge of −1, it has 4 S at 2.45 to 2.92 Å and 3 Ag at 2.78 to 2.94 Å, and one Ag atom has moved 0.9 Å away from it.", "From its element at 0 K, whatever else that would form, it costs 0.21 eV less.", "At a charge of −1 the defect can capture a hole from the valence-band top, which frees 1.13 eV. The atoms then move, by 7.7 amu^½ Å in mass-weighted distance, and give 0.31 eV to phonons, so the emission peaks at 0.82 eV. Of that relaxation, 0.05 eV is the correction for the cell's size, mostly for the ions' polarisation beyond it. The motion and its forces are only those within the cell. By the forces that set off that motion, the phonons' mean energy is 19 meV, and so the Huang–Rhys factor is 16. That makes the band 0.18 eV wide at half its height in the cold, and 0.30 eV at 300 K. The two states' parabolas cross 0.54 eV up, which is the classical barrier to capture without light. Any error in HSE06's gap passes into these energies. This capture is at the level (0/−1), 1.13 eV above the valence-band top and 0.43 eV below the conduction-band bottom. That isn't among the levels above, since the state at a charge of 0 misses being stable by 0.08 eV where it comes nearest. In that state, with one unpaired electron and 58% of the atoms' spin on two S, one Ag and one As, it has 6 S at 2.65 to 3.22 Å and 3 Ag at 2.80 to 3.01 Å, and one Ag atom has moved 0.7 Å away from it. Stiff modes rule the phonons' mean energy, so the Huang–Rhys factor is a lower bound. In our tests in GaN, this method's emission peaks were 0.15 to 0.9 eV too low.", "With the Fermi level less than 0.18 eV above the valence-band top its energy is below zero, so it would form until it had pushed the Fermi level back."]}, "run_times": {"this_property": ["Our DFT code, r²SCAN single point (16 atoms, 36 k-points): 10 s on 4 vCPUs (AMD EPYC).", "Our DFT code, HSE06 single point with band energies (16 atoms, 54 k-points, bands at 2 k-points): 3.8 min on 16 vCPUs (AMD EPYC).", "Our DFT code, r²SCAN single point with band energies (16 atoms, 54 k-points, bands at 4 k-points): 17 s on 4 vCPUs (AMD EPYC).", "Our DFT code, r²SCAN DFPT Γ-point phonons, permittivity and Born charges with their ground state (16 atoms, 72 k-points, 294-point k-mesh for the density and further k-points of its own for the field's response): 5.4 min on 16 vCPUs (AMD EPYC).", "pydefect, finite-size charge corrections, 11 runs: 2 to 3 s each on 4 vCPUs (AMD EPYC), summing to 28 s.", "Its runs, timed or not, include those on the perfect crystal, and any on an element, but not those behind its hull of competing phases."]}}